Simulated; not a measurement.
{"formula": "CrFe5Ni6", "space_group": "C2/m", "property": "orbital make-up of the electronic states", "method": {"name": "r²SCAN, with Löwdin's projections of the states", "program": "our DFT code", "known_error": "In our tests on 61 crystals, our DFT code and VASP agreed within 0.05 eV on a centre and 1 point on a share nine times in ten, but another choice of orbitals often changes a share by 10 to 60% of itself, and typically moves a centre by 0.1 eV, or by 0.3 for an early metal's d and 0.7 for a metal's p."}, "notes": ["Our DFT code projects the states on free atoms' orbitals, made orthogonal by Löwdin's method, and our own script averages over energy, so counts and shares are approximate.", "A shell's centre is the mean energy of the middle 80% of its filled states, over all its element's atoms, and its marks are the means around their 10% and 90% points. Its count includes its share of the bonds, so a formally empty shell has one too.", "Energies are from the Fermi level, and states are counted down to −12 eV, or −17 for Cr 3d. A shell may have gaps between its marks, so its centre is a mean and needn't be a level. Weight in a distant band can pull a mark far out, and the centre too.", "Densities of states are of both spins, and are converged to about 5%, except beside narrow peaks and in dips. Those at the Fermi level are averaged over about 0.1 eV, so beside a steep edge they take in its tail.", "The rest of the states lies in shells that aren't named, such as most elements' outer s, or in no orbital, as between the atoms. Most metals' empty p shells aren't projected on, so their neighbours' counts and shares take in part of that weight.", "The remaining notes are on the crystal's structure and ground state.", "r²SCAN puts the magnetic metals Cr, Fe and Co too low in energy beside many of their compounds, so one that has been made can seem unstable, most of all where that element is among its competing phases.", "r²SCAN can give a metal moments that are too large, or that the real one lacks, and can choose the wrong order."], "structure": {"cell": {"a": 12.326, "b": 5.037, "c": 4.363, "beta": 90.15}, "sites": [["Cr", "2a", 0, 0, 0], ["Fe", "2b", 0, 0.5, 0], ["Fe", "4i", 0.167, 0, 0.3314], ["Fe", "4i", 0.3331, 0, 0.6687], ["Ni", "4h", 0, 0.2519, 0.5], ["Ni", "8j", 0.1666, 0.2501, 0.8314]], "relaxed_in": "r²SCAN", "starting_structure": "a calculated one from the Alexandria database"}, "values": {"filled_shells": {"Cr 3d": {"electrons_per_atom": 5.1, "centre_eV": -2.88, "lower_mark_eV": -4.8, "upper_mark_eV": -0.7}, "Fe 3d": {"electrons_per_atom": 6.7, "centre_eV": -3.22, "lower_mark_eV": -5.1, "upper_mark_eV": -1.0}, "Ni 3d": {"electrons_per_atom": 8.8, "centre_eV": -2.41, "lower_mark_eV": -4.3, "upper_mark_eV": -1.1}}, "states_at_the_fermi_level_per_eV_per_atom": 0.57, "mean_states_per_eV_per_atom_in_ranges_from_the_fermi_level": {"−1.5 to 0 eV": 1.12, "−0.3 to 0 eV": 0.53, "0 to 0.3 eV": 0.57, "0 to 1.5 eV": 0.93}, "shares_at_the_fermi_level_percent": {"Fe 3d": 37, "Ni 3d": 32, "Cr 3d": 14, "the rest": 17}, "states_at_the_fermi_level_per_eV_per_atom_of_its_element": {"Cr 3d": 0.95, "Fe 3d": 0.5, "Ni 3d": 0.36}}, "ground_state": {"method": "r²SCAN", "program": "our DFT code", "energy_above_hull_meV_per_atom": 49, "magnetic_order": "ferrimagnetic"}, "notes_on_the_results": {"notes": ["Within 1.5 eV of the Fermi level the density of states, per eV and atom and averaged over about 0.1 eV, is highest (2.74) at the lower end of that range. Within 1.5 eV of the Fermi level it is lowest (0.52) at −0.10 eV."]}, "run_times": {"this_property": ["Our DFT code, r²SCAN single point with density of states (12 atoms, 8×8×8 k-mesh, 2,940-point k-mesh for the density of states, spin-polarised): 4.5 min on 16 vCPUs (Intel Xeon)."]}}